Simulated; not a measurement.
{"film": "amorphous In–Ga–Zn oxide (In:Ga:Zn = 2:1:2)", "defect": "one added H", "method": "Plane-wave PAW DFT in VASP 6.6.1, with the potentials In_d, Ga_d_GW, Zn, O and H, at 450 eV, in a periodic amorphous cell of about 72 metal atoms, made self-consistent at the one k-point (¼, ¼, ¼). Each run begins with a rough one in PBEsol, which in a charged cell gives a BRMIX warning, as it starts from neutral atoms. Every run is a single point at a structure that r²SCAN relaxed in our DFT code, in a cell that a learned potential had quenched. A defect's structure is a minimum from a search about one site. It needn't be the lowest there, nor its charge the stable one. The cell has one defect for about 100 O, and a uniform background cancels any charge. Its O are matched to the perfect film's by the least movement, which also names any vacant site, and a distance from the defect is from the nearest of that site and its H. r²SCAN and LAK are meta-GGAs, and HSE06 is a screened hybrid. A shift is a core electron's binding energy, as XPS sees it, less its element's mean in the perfect cell. An initial-state shift has no hole, and is that of the depth of r²SCAN's 1s level, for the metals too. A shift with the hole comes from the cost in total energy of taking an electron from one atom's O 1s, In 3d, Ga 2p or Zn 2p shell and out of the cell, while the valence electrons relax, without spin, and the atoms and the other core electrons are held. That cost less the 1s level's depth is set against its mean over eight O, or two atoms of that metal, drawn at random from the perfect cell, and the difference is added to the initial-state shift. A defect's cell is aligned with the perfect one on the levels of the half of the atoms that lie furthest from the defect. The atoms described are any hydroxyl's O, the nearest metal to any H on metal and, where electrons are trapped, the nearby metal or pair of metals whose spheres gain most s electrons in r²SCAN. Beside an H, those must also match the metals that hold the electrons in our DFT code. If that leaves no O or no metal, the most changed one is added, which is that within 4 Å whose 1s level the defect moves most, up or down. In, Ga and Zn count as bonded to O within 2.65, 2.35 and 2.5 Å, and to H within 2.45, 2.2 and 2.25, and H to O within 1.3.", "film's_making": "The film is modelled by 7 cubic, periodic and stoichiometric cells of 161 atoms, with no surface and no hydrogen of their own. A learned potential cooled each from a melt, at 10 K/ps from 1,900 to 700 K, at no pressure. 1 more of this film's cells was dropped for beginning to crystallise. r²SCAN relaxed the cells to zero pressure, though a cube keeps a shear stress of about 1 GPa, and aged them: it put a vacancy (neutral, and +2) or a proton at each O, or a hydride beside each metal atom, relaxed, undid that and relaxed again, and kept any form that was over 0.04 eV lower with no O–O or metal–metal bond. A wider search can still find lower ones. A sputtered or ALD film isn't made so, and its structure may differ.", "known_errors": "An initial-state shift can have the wrong sign beside a defect: in our first 450 or so defects, r²SCAN's hole added 0.4 to 1.0 eV at a hydroxyl, and took 0.3 to 1.0 eV from a metal with trapped electrons, 0.2 ± 0.1 from a hydride's metal and 0.1 ± 0.2 from an O beside a vacancy. Beside a charged defect that was alone, with no free carriers, the shifts would be roughly 0.2 eV higher for each positive charge and lower for each negative one, which can be 100% of them, and that isn't added. The few drawn atoms leave the zero of the shifts with a hole unsure by about 0.04 eV, or 8% of a shift of 0.5 eV. In five defects' cells, a cutoff of 600 eV or four k-points moved r²SCAN's shifts by at most 0.01 eV, or 2% of their mean size. Between gases, such shifts were within about 5% of those of PySCF with all electrons, though each metal had only two or three gases. No larger cell was tried, and no second code has repeated a film.", "lab_check": "Against hydroxyls' measured O 1s shifts in eight crystalline hydroxides and oxyhydroxides, r²SCAN's were 14% (0.16 eV) off on average, mostly too small, which passes our bar of 25%. LAK's and HSE06's were 12% off. In amorphous InGaZnO₄, ZnGa₂O₄ and ZnAl₂O₄, seven separations of O 1s from a metal's line, less the same in that metal's own oxide, were 92% (0.23 eV) off in r²SCAN, which misses that bar, though the sources themselves scatter by 0.1 to 0.3 eV. The shifts of metal–metal bonds in GaSe and InSe had the right sign and were 33% too small, but are too few for a test. No shift at a vacancy or a hydride was checked.", "series": "XPS shifts: added H atoms in amorphous In–Ga–Zn oxide (In:Ga:Zn = 2:1:2)", "cell": {"name": "cell 5, site 159", "atoms_with_no_defect": "In28 Ga14 Zn28 O91", "side_Å": 12.76, "film's_density_g/cm³": 6.03}, "charge": "+1", "hydrogen_is": "a hydroxyl", "atoms_within_4_Å_of_the_defect_or_described_below,_by_their_numbers_in_this_cell,_xyz_in_Å": "H 161: 0.00 0.00 0.00; O 110: 0.54 0.32 0.74; Zn 62: 2.09 -0.85 0.34; O 120: -1.22 2.00 0.07; Ga 36: -0.84 1.19 1.97; O 146: -1.26 -0.20 -2.10; Zn 64: 0.92 2.30 0.23; O 89: 1.87 -0.94 -1.54; In 1: -2.58 0.45 -0.56; O 106: -2.23 -0.01 1.53; Ga 29: 0.05 0.94 -2.70; O 142: -0.56 -2.70 -0.76; O 159: 1.07 2.21 -1.74; O 155: 1.51 -1.96 1.79; Zn 65: 0.01 -2.90 1.02; O 158: 0.67 2.55 2.22; In 16: 0.85 -2.57 -2.27; O 156: -0.13 0.37 3.70; O 95: 2.96 2.44 0.30; Zn 58: 0.71 -1.46 3.56", "about_this_form": ["A wider search in r²SCAN has since found a lower form at this site and charge."], "atoms": [{"line": "O 1s of atom 110", "is": "a hydroxyl's O", "neighbours_(and_how_many_O_each_metal_has)": "Zn at 1.99 Å (4 O), Ga at 2.05 Å (6 O), Zn at 2.08 Å (5 O); H at 0.969 Å", "from_the_defect_Å": 0.97, "in_the_perfect_film": "Ga at 1.91 Å (5 O), Zn at 1.97 Å (4 O), Zn at 2.01 Å (5 O), Zn at 2.06 Å (4 O)", "moved_from_there_Å": 0.8, "initial-state_shift_in_r²SCAN_eV": 0.46, "of_which_the_change_from_the_perfect_film_eV": 0.81, "shift_with_the_hole_eV": {"r²SCAN": 1.37, "LAK": 1.48, "HSE06": 1.37}}, {"line": "Zn 2p of atom 65", "is": "the most changed metal within 4 Å", "neighbours": "O at 1.88, 1.92, 2.00 and 2.06 Å; nearest metal Zn at 3.00 Å", "from_the_defect_Å": 3.07, "in_the_perfect_film": "O at 1.89, 1.92, 1.92 and 2.11 Å; nearest metal In at 3.05 Å", "moved_from_there_Å": 0.09, "initial-state_shift_in_r²SCAN_eV": -0.01, "of_which_the_change_from_the_perfect_film_eV": 0.38, "shift_with_the_hole_eV": {"r²SCAN": -0.11, "LAK": -0.13, "HSE06": -0.13}}], "other_atoms_within_4_Å": {"columns": "the atom (and its neighbours), its distance from the defect in Å, its initial-state shift in r²SCAN, and the change in that from the perfect film, in eV", "rows": ["Zn 62 (4 O) 2.28 -0.13 0.02", "O 120 (In2GaZn) 2.34 -0.69 -0.06", "Ga 36 (6 O, was 5 O) 2.45 -0.23 -0.04", "O 146 (InGaZn) 2.46 -0.02 0.23", "Zn 64 (5 O) 2.49 -0.19 0.05", "O 89 (InZn2, was InGaZn2) 2.60 -0.10 -0.42", "In 1 (5 O) 2.68 0.00 0.03", "O 106 (InGaZn) 2.71 -0.40 -0.19", "Ga 29 (4 O, was 5 O) 2.86 -0.08 0.03", "O 142 (InZn2) 2.87 -0.25 0.01", "O 159 (GaZn3) 3.01 0.16 0.11", "O 155 (InZn3) 3.05 -0.53 -0.10", "O 158 (InGaZn2, was InZn2) 3.44 -0.11 0.38", "In 16 (5 O) 3.53 0.45 -0.14", "O 156 (InGaZn2) 3.72 0.42 -0.03", "O 95 (InZn3) 3.85 0.14 0.33", "Zn 58 (5 O, was 4 O) 3.91 0.08 -0.12"]}, "initial-state_shifts_in_r²SCAN_of_the_cell's_90_O_other_than_a_hydroxyl's": {"mean_change_from_the_perfect_film_of_the_10_within_4_Å_eV": 0.02, "greatest_eV": {"here": 1.12, "at_the_same_sites_in_the_perfect_film": 1.16}, "number_over_+0.8_eV": {"here": 2, "at_the_same_sites_in_the_perfect_film": 4}}, "rough_addition_to_the_shifts_beside_the_defect_if_it_were_alone,_with_no_background_or_free_carriers,_as_a_point_charge_in_the_film's_calculated_static_permittivity_eV": 0.2, "mean_seconds_for_one_hole_on_16_vCPUs,_with_the_last_two_starting_from_r²SCAN's_orbitals": {"the start in PBEsol": 206, "r²SCAN": 378, "LAK": 466, "HSE06": 2018}, "run_times": ["r²SCAN ground state, with core levels and field gradients, in VASP, 2 runs (161 to 162 atoms): 564 to 573 s each on 16 vCPUs (AMD EPYC).", "single points with a core hole in r²SCAN, then LAK, then HSE06, in VASP, 2 runs (162 atoms): 3,060 to 3,078 s each on 16 vCPUs (AMD EPYC, Intel Xeon).", "LAK ground state, with core levels and field gradients, in VASP (162 atoms): 766 s on 16 vCPUs (AMD EPYC).", "HSE06 ground state, with core levels and field gradients, in VASP (162 atoms): 2,844 s on 16 vCPUs (AMD EPYC)."]}